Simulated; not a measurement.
{"formula": "Sc3MnGa2", "space_group": "Cmmm", "property": "magnetic ground state among collinear orders", "method": {"name": "r²SCAN", "program": "dft", "known_error": "On metals of V to Ni other than oxides and halides in our tests, it told rightly whether a magnet has a net moment or is an antiferromagnet in 82 of 96, made strong magnets' net moments 14% too large on average, and gave moments to 13 of 22 that have no magnetic order. Its competing phases and elements may have used any of our builds. Put on one zero, their energies agreed within 0.13 meV per atom in nine of ten, but about one magnetic run in fifty ended in another state."}, "notes": ["The moments are spins alone, and a site's is that within a sphere whose radius is about 0.4 of its atom's shortest bond.", "A label such as Sc1 counts that element's sites, in the structure's order.", "Moments that are too large can reverse the polarisation's sign, as they do in iron.", "In our tests r²SCAN made most magnetic metals' net moments too large, a few by over half. A weak moment can be several times too large, and even a large one may not be real."], "caution": "Some of these results are doubtful; see the notes after them.", "structure": {"cell": {"a": 4.703, "b": 14.221, "c": 3.395}, "sites": [["Sc", "2a", 0, 0, 0], ["Sc", "4i", 0, 0.3293, 0], ["Mn", "2c", 0.5, 0, 0.5], ["Ga", "4j", 0, 0.1585, 0.5]], "relaxed_in": "r²SCAN", "starting_structure": "a calculated one from the Alexandria database"}, "values": {"magnetic_order": "ferromagnetic", "kind_of_order_is_decided_in_this_method": true, "net_moment_μB_per_formula_unit": 2.94, "magnetisation_T": 0.3, "site_moments_μB": {"Sc1": -0.18, "Sc2": -0.23, "Mn": 3.94}, "spin_polarisation_at_fermi_level_percent": -33, "list_of_orders": [{"order": "parallel spins", "energy_meV_per_magnetic_atom": 0}, {"order": "spins opposed in none of the Mn–Mn pairs at 3.38 Å, none at 4.71 Å and half at 7.50 Å", "energy_meV_per_magnetic_atom": 21}, {"order": "spins opposed in none of the Mn–Mn pairs at 3.38 Å, none at 4.71 Å and all at 7.50 Å", "energy_meV_per_magnetic_atom": 49}, {"order": "spins opposed in none of the Mn–Mn pairs at 3.38 Å, all at 4.71 Å and half at 7.50 Å", "energy_meV_per_magnetic_atom": 85}, {"order": "spins opposed in all of the Mn–Mn pairs at 3.38 Å, none at 4.71 Å and none at 7.50 Å", "energy_meV_per_magnetic_atom": 225}]}, "ground_state": {"method": "r²SCAN", "program": "dft", "energy_above_hull_meV_per_atom": 66}, "notes_on_the_results": {"notes": ["By their coarse meshes of k-points, the list's energies can be several meV off.", "The polarisation is averaged over about 0.1 eV, and is negative since it favours the minority spin.", "This is the lowest state found from 13 collinear starts. The list's distances and energies, per Mn, are from rougher runs with fewer k-points, on the structure relaxed from parallel spins. With the two compared states relaxed and with the full k-points, the best other state lies 6.9 meV per Mn higher. The best other state turns over less often than the simplest orders do, as with two layers up and two down, or unevenly, as with one spin in four. Against parallel spins, the lowest of the simplest lies at +49 meV per Mn with the full k-points. The list leaves out further states, from +111 up.", "The best other state, which lay at +21 meV per Mn in the rougher runs, has relaxed into a structure that differs from the ground state's by a strain of up to 1.9% and shifts of up to 0.25 Å. A start with parallel spins that is relaxed from there reaches no clearly lower form."]}}